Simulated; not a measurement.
{"formula": "Hf3O3N2", "space_group": "Cm", "property": "point defect", "of": {"defect": "C on O's site", "site": ["O", "2a", 0.1689, 0, 0.866]}, "method": {"name": "HSE06 supercell at one k-point, with the atoms held where r²SCAN left them after a search in PBEsol, and corrected for its size", "program": "VASP 6.6.1, with our DFT code for the band gap and the permittivities, and pydefect 0.10.1 for the correction", "known_error": "Only two deep acceptors' levels were checked, which were 0.06 and 0.13 eV deeper than measured."}, "notes": ["The remaining notes are on the crystal's structure and ground state.", "The gap in r²SCAN is typically 20 to 30% too narrow, by our tests."], "caution": "Some of these results are doubtful; see the notes after them.", "values": {"host_band_gap_eV": 4.43, "stable_charges": [4, 3, 2, -2], "further_charges_may_be_stable": true, "transition_levels": [{"charges": "+4/+3", "above_valence_band_eV": 0.9, "below_conduction_band_eV": 3.52}, {"charges": "+3/+2", "above_valence_band_eV": 0.98, "below_conduction_band_eV": 3.45}, {"charges": "+2/-2", "above_valence_band_eV": 1.8, "below_conduction_band_eV": 2.62}]}, "structure": {"cell": {"a": 10.465, "b": 4.037, "c": 10.541, "beta": 90.37}, "sites": [["Hf", "2a", 0, 0, 0], ["Hf", "2a", 0.0023, 0, 0.378], ["Hf", "2a", 0.0527, 0, 0.6809], ["Hf", "2a", 0.6686, 0, 0.1891], ["Hf", "2a", 0.7135, 0, 0.5004], ["Hf", "2a", 0.7164, 0, 0.8716], ["O", "2a", 0.1076, 0, 0.1846], ["O", "2a", 0.1689, 0, 0.866], ["O", "2a", 0.8147, 0, 0.3211], ["O", "2a", 0.8191, 0, 0.0563], ["O", "2a", 0.9043, 0, 0.5531], ["O", "2a", 0.9083, 0, 0.8248], ["N", "2a", 0.1591, 0, 0.5114], ["N", "2a", 0.5565, 0, 0.3553], ["N", "2a", 0.5621, 0, 0.0102], ["N", "2a", 0.6225, 0, 0.6931]], "relaxed_in": "r²SCAN", "starting_structure": "a calculated one from the Alexandria database"}, "ground_state": {"method": "r²SCAN", "program": "our DFT code", "energy_above_hull_meV_per_atom": 20, "magnetic_order": "none"}, "notes_on_the_results": {"notes": ["Charges from +4 to −2 were calculated, in a supercell of 80 atoms whose images lie 10.5 Å apart. There, at one mean-value k-point, away from Γ, VASP relaxed 22 defect structures with PBEsol, and then, with r²SCAN, the best at each charge that the defect held. A relaxation stops, often at its first step in the second functional, once it is predicted to gain under 4 meV more in the first or 8 meV in the second, and that gain is counted. One that runs out of steps may have up to 50 meV left. The size correction (after Kumagai and Oba) uses a static permittivity of 12 to 22 by axis. Of three sites it is on the one that is lowest at a charge of −2, by 1.19 and 1.72 eV in PBEsol. Its other charges were started only there, and on another site its levels may differ. Of the six sites that O has, only three were calculated.", "VASP then ran HSE06 on eight of the defect's structures and on the perfect cell, with the atoms held. Those are the states that were stable in r²SCAN or might become so, and the hybrid hasn't tested any other charge. The valence-band top is the perfect cell's highest level, moved by r²SCAN's step from its k-point to the true top, and the gap of 4.4 eV is HSE06's by our DFT code. These values leave out spin–orbit coupling, which narrows the ground state's gap by 0.03 eV.", "As the Fermi level rises through the gap, the defect's charge goes from +4 to +3, then +2, then −2. (+4/+3) lies 0.90 eV above the valence-band top and 3.52 eV below the conduction-band bottom. (+3/+2) lies 0.98 eV above the valence-band top and 3.45 eV below the conduction-band bottom. (+2/−2) lies 1.80 eV above the valence-band top and 2.62 eV below the conduction-band bottom. It takes more than one electron at once (negative U), and there the charge +1 lies 0.08 eV higher, 0 lies 0.63 eV higher and −1 lies 0.29 eV higher.", "Counting from the valence-band top, the study from r²SCAN's energies, in the same gap, has (+4/+3) at 0.85 eV; (+3/+2) at 0.99 eV; (+2/−2) at 1.68 eV.", "At a charge of −2, it has 4 Hf at 2.05 to 2.19 Å, where O had 4 Hf at 2.08 to 2.29 Å. At a charge of +2, it has 1 N at 1.33 Å and 2 Hf at 2.16 to 2.30 Å, where O had 4 Hf at 2.08 to 2.29 Å (of which 2 Hf are now 2.41 to 2.64 Å away), and lies 0.5 Å off the site, and one N atom has moved 1.0 Å towards the defect's site. At a charge of +3, with one unpaired electron and 66% of the atoms' spin on one C, one N and one Hf, it has 1 N at 1.26 Å and 1 Hf at 2.42 Å, where O had 4 Hf at 2.08 to 2.29 Å (of which 3 Hf are now 2.28 to 2.77 Å away), and lies 0.5 Å off the site, and one N atom has moved 1.1 Å towards the defect's site. At a charge of +4, it has 1 N at 1.20 Å, where O had 4 Hf at 2.08 to 2.29 Å (of which 4 Hf are now 2.34 to 3.13 Å away), and lies 0.8 Å off the site, and one N atom has moved 1.4 Å towards the defect's site.", "At a charge of +4, HSE06 leaves a force of 1.7 eV/Å, net of any in the perfect cell, on an atom, so that state might gain up to some tenths of an eV by relaxing.", "No charge more positive than +4 was calculated, though it may reach one, so a level may be missing. Only the nearest neighbours are listed, so longer bonds may be left out.", "The charge +3 is stable by only 0.04 eV, which is within this method's error, so it may not be stable at all. HSE06 often makes so wide a gap too narrow, by a few tenths of an eV or, in the widest, by over 2 eV, so levels may lie further from one edge or both than is given, and one just inside the true gap may be missed.", "The remaining notes are on the crystal's structure and ground state.", "The crystal lies 20 meV per atom above another structure of this formula, one from our own calculations in space group Cmc2_1."]}, "run_times": {"this_property": ["Our DFT code, r²SCAN single point (16 atoms, 48 k-points): 20 s on 4 vCPUs (AMD EPYC).", "Our DFT code, HSE06 single point with band energies (16 atoms, 24 k-points, bands at 3 k-points): 87 s on 16 vCPUs (AMD EPYC).", "Our DFT code, r²SCAN single point with band energies (16 atoms, 98 k-points, bands at 4 k-points): 25 s on 4 vCPUs (AMD EPYC).", "Our DFT code, r²SCAN DFPT Γ-point phonons, permittivity and Born charges with their ground state (16 atoms, 48 k-points, further k-points of its own for the field's response): 89 s on 16 vCPUs (AMD EPYC).", "pydefect, finite-size charge corrections, 38 runs: 2 to 8 s each on 4 vCPUs, summing to 1.9 min.", "Its runs, timed or not, include those on the perfect crystal, and the semilocal search for the defect's structures."]}}